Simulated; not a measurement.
{"material": "amorphous Sb₂₈Ge₁₉Te₃₂Se₂₁", "nominal_atomic_percent": {"Ge": 19.0, "Sb": 28.0, "Se": 21.0, "Te": 32.0}, "how_its_cells_were_made": "A learned potential (a NEP) cooled 6 melts of about 100 atoms (starting temperature 1200 K) at 0.7 K/ps, under 0.3 GPa, and another, PET-MAD, annealed them. VASP, in r²SCAN+rVV10 without spin, then relaxed each glass's atoms and volume at 0 K. The melts were cooled under a load, which was chosen to bring six trial glasses near their measured densities. So fast a quench leaves more disorder than a real glass has, and the composition may really crystallise or unmix.", "remarks": ["Some of these results are doubtful; see the notes after them."], "cell": "Number 3 of 5. One cell's values scatter about the glass's.", "atoms_in_the_cell": {"Ge": 19, "Sb": 28, "Se": 21, "Te": 32}, "structure": {"method": "A learned potential's quench, last relaxed in r²SCAN+rVV10 by our DFT code.", "cubic_cell_side_angstrom": 14.767, "positions_angstrom": {"Ge": [[2.36, 4.17, 1.01], [6.47, 9.42, 14.2], [9.85, 3.12, 14.43], [7.44, 2.43, 0.01], [0.28, 1.11, 9.84], [1.71, 9.29, 2.6], [11.8, 4.47, 5.59], [5.24, 8.01, 1.09], [13.35, 7.52, 10.57], [13.76, 12.08, 14.32], [8.36, 4.69, 10.69], [6.37, 12.1, 11.49], [12.21, 0.55, 13.23], [14.24, 10.92, 10.3], [9.19, 2.76, 12.06], [13.9, 13.77, 7.49], [10.06, 10.57, 6.03], [7.7, 8.03, 12.56], [9.7, 6.37, 7.59]], "Sb": [[3.3, 7.58, 5.7], [10.49, 7.79, 14.17], [10.04, 4.27, 2.19], [1.24, 10.94, 6.14], [9.32, 7.16, 10.23], [5.63, 4.99, 8.01], [1.55, 0.48, 4.56], [4.73, 1.67, 3.07], [10.05, 7.94, 3.25], [13.17, 11.78, 2.94], [5.39, 7.13, 11.41], [0.89, 8.59, 0.08], [6.84, 0.36, 1.64], [12.61, 2.77, 2.14], [3.57, 0.53, 11.87], [2.11, 4.44, 10.88], [10.34, 11.53, 10.12], [7.12, 12.01, 7.9], [10.69, 1.97, 5.71], [5.7, 4.57, 4.03], [7.33, 11.92, 3.39], [2.36, 3.03, 5.93], [6.96, 6.06, 1.89], [10.3, 13.27, 5.65], [2.2, 8.39, 9.71], [7.58, 13.4, 13.54], [14.72, 2.04, 13.65], [1.59, 11.34, 13.9]], "Se": [[9.8, 5.71, 4.71], [7.96, 11.11, 0.21], [13.16, 12.98, 9.68], [13.05, 12.26, 5.9], [10.53, 0.84, 0.17], [6.04, 4.58, 11.31], [10.68, 9.74, 8.2], [7.1, 1.5, 12.51], [5.76, 4.14, 0.51], [8.45, 6.16, 14.01], [12.23, 0.92, 3.94], [12.03, 12.87, 12.88], [11.7, 9.26, 4.75], [14.77, 9.43, 8.49], [12.91, 10.21, 0.81], [6.11, 6.44, 5.83], [7.88, 10.52, 10.5], [1.65, 11.14, 11.28], [0.84, 7.23, 11.67], [11.76, 6.83, 1.57], [12.79, 9.69, 11.71]], "Te": [[13.86, 14.04, 1.29], [4.68, 10.39, 12.55], [13.34, 1.53, 7.58], [4.98, 13.88, 14.53], [11.06, 1.38, 10.92], [5.1, 13.26, 9.52], [8.54, 2.28, 3.7], [8.37, 3.94, 8.09], [13.79, 4.61, 3.97], [0.58, 8.17, 4.71], [2.24, 1.33, 1.7], [6.68, 7.71, 8.94], [3.25, 6.96, 14.53], [5.03, 2.45, 6.44], [14.68, 4.81, 0.24], [2.87, 5.03, 3.78], [3.79, 10.12, 7.09], [11.73, 6.11, 12.31], [2.16, 6.07, 7.99], [3.13, 3.03, 13.22], [1.73, 13.62, 7.4], [2.82, 2.05, 9.35], [7.71, 9.68, 5.19], [9.99, 12.68, 2.85], [4.3, 9.3, 3.18], [7.36, 13.84, 5.6], [1.38, 11.84, 3.16], [9.19, 13.74, 8.79], [12.23, 5.51, 7.91], [0.96, 14.39, 12.27], [4.06, 14.02, 4.43], [14.2, 3.42, 11.11]]}}, "density": {"method": "The volume that VASP's r²SCAN+rVV10 gave after the learned potential's quench.", "known_error": "It was about 4% under the measured density in 32 chalcogenide glasses and films.", "g_per_cm3": 5.43}, "thermal_conductivity": {"method": "Calculated by the harmonic theory of Allen and Feldman, in r²SCAN+rVV10 without spin, by our plane-wave PAW DFT code. That relaxed the cell's atoms again at its volume, to 0.003 eV/Å, and found its force constants by perturbation theory, at 300 eV and Γ. They were interpolated to 4×4×4 wavevectors. The long-ranged forces of the Born charges are left out in this cell, where the filled and empty levels at that k-point, which may be a defect's, lie within 0.5 eV, and the levels there are smeared by 0.05 eV. A mode's diffusivity sums its couplings to the others by the heat flux, and we gave that sum's delta function a Gaussian's standard deviation of 0.32 meV, which is four spacings of the lower half of the modes. The modes have Bose–Einstein statistics, and the structure is frozen at every temperature. Anharmonicity, the long free paths of sound waves, any electrons' heat and a film's interfaces are left out.", "known_error": "It usually reads low, and it failed its check on changes. For about 35 chalcogenide glasses and films at room temperature, it gave a median of about 0.75 of the measured value, and 0.6 to 1.15 for eight in ten. Most bulk selenides read about 0.7, as did Ge₂Sb₂Te₅, the best-measured film, while one laboratory's films and two Te-rich glasses mostly read high. It followed the changes among bulk Ge–Ga–Se glasses, but among like tellurides it did worse than assuming none. Other temperatures are unchecked, and many such glasses soften or crystallise below 600 K.", "cautions": ["Some of these results are doubtful; see the notes after them."], "at_300_k_w_per_m_k": 0.156, "along_x_y_and_z_at_300_k_w_per_m_k": [0.125, 0.147, 0.195], "by_temperature_w_per_m_k": {"100 K": 0.145, "150 K": 0.151, "200 K": 0.154, "250 K": 0.155, "300 K": 0.156, "400 K": 0.156, "500 K": 0.157, "600 K": 0.157}, "notes_on_the_results": {"cautions": ["In this cell, some interpolated modes away from Γ are imaginary, and are left out."]}}, "notes_on_the_results": {"remarks": ["1 of the 6 melts ended with crystallites or stacked layers, and is left out."]}, "run_times": ["r²SCAN+rVV10 relaxation, perturbation theory and Allen–Feldman sums in our DFT code (100 atoms): 3,021 s on 16 vCPUs (AMD EPYC)."]}